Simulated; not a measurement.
{"step": "SiBrI2* → SiBrI* + I*", "face": "C49-TiSi₂(021)", "about": "Part of a network of reactions for the thermal atomic layer deposition of TiSi2 on itself. The slab was cut from the crystal at rev-vdW-DF2's lattice (a = 3.537, b = 13.585, c = 3.572 Å), and is 8.6 Å thick, with its lowest 56% of atoms held and Si outermost. In rev-vdW-DF2 it had the lowest surface energy, by only 0.1%, of 34 endings of 9 low-index faces that aren't polar, each in its smallest cell, at chemical potentials midway between those of the film's equilibria with its two neighbouring solids. In rev-vdW-DF2's tests of this slab with Cl, CO and an adatom, a finer k-mesh than the energies' moved an energy of adsorption by up to 0.010 eV (0.7%), a wider cell (where the site was the same) by 0.01 eV (0.8%), and more held layers by 0.04 eV (3.3%), where the percentages are of those energies' mean size. By rev-vdW-DF2's static energies this ending would take up more Si even at the film's Si-poor limit, so a lone fragment here binds to a face that would probably be partly covered. The solid TiSi2 of a cycle's reactions is the usual form, against which this one's static energy is -0.015 eV an atom in rev-vdW-DF2. The film is taken to be this form of the crystal, though it may grow in another, or be amorphous.", "method": "Plane-wave PAW DFT in our DFT code. rev-vdW-DF2 made the structures and vibrations, from starts that learned potentials proposed, and r²SCAN+rVV10, optB88-vdW and RPBE are single points on those structures. optB88-vdW is close kin to rev-vdW-DF2, so their agreement shows little, and RPBE has no dispersion, so it binds large fragments too weakly. A star marks what is adsorbed. Each fragment is alone in its cell on a clean face, where a film that grows is crowded and rough. Energies are electronic, with no zero-point energy unless they say so. The slab is Ti30Si60, with its lowest 50 atoms held, in a cell of 1.36 nm² by 25 Å, with a dipole correction. Its k-mesh is 2×2 shifted for structures and 3×3 for energies, which are extrapolated from a Gaussian smearing of 0.2 eV. Each energy had a search for lower electronic states. rev-vdW-DF2's also tested for a magnet, and the other methods have spin only where it found one. Wavenumbers are with the slab held still, so by the reduced mass the stretch of a bond to one of its atoms is too low, by up to about half where that atom is much the lighter. Reactants and products are each at their lowest found, and apart, from runs that aren't among those timed here. Atoms count as bonded within 1.22 times the sum of their covalent radii plus 0.1 Å, and hollows of different stacking aren't told apart.", "search": "The learned potential PET-MAD began 18 scans and 40 guesses with the bonds half made, and refined the lowest, which it also tried at 24 other places. Another learned potential climbed from 32 copies of the lowest tops. DFT tried 2 of the lowest paths, and a lower one may exist. Moves between sites and conformers are taken to be faster than the step. One calculator jumped between all these structures, which is the likely cause of any warning on its trajectory's energy.", "known_errors": ["Against 15 barriers of small molecules on Ru, Rh, Ir and NiAl, derived from measurements (three are those of functionals that match molecular beams, one of them RPBE), the mean absolute error was 0.41 eV (46% of the mean size) in rev-vdW-DF2, 0.50 (55%) in r²SCAN+rVV10, 0.35 (39%) in optB88-vdW and 0.16 (18%) in RPBE. On average rev-vdW-DF2 put the 7 from the gas 0.56 eV (77%) too low, the 5 splittings on the surface 0.29 eV (31%) too low and the 3 recombinations 0.28 eV (22%) too high. In rev-vdW-DF2, 29 differences between them of over 0.2 eV (0.87 on average) were 58% off, and 86% had the right sign. So rev-vdW-DF2 missed our pass mark (0.2 eV and 25%, with differences under 50% off and 85% right in sign). RPBE met it. Trends between faces are barely tested. No measured case had a halogen, a precursor or a large ligand, or was on Mo or a silicide.", "A random 162 steps were searched again on PET-MAD alone, about three times as hard and from another seed. In rev-vdW-DF2 its top was over 0.1 eV lower (about 14% of a typical barrier) in 24, and that much higher in 11. Only 10 of the lower ones were converged saddles that lead to the products, and those were at most 0.5 eV lower.", "As a test of the program alone, VASP made r²SCAN+rVV10 single points on the same structures for 1099 steps of smaller fragments without spin. Its barriers differed from our DFT code's by a mean 0.004 eV (0.6% of their mean size), and by at most 0.03."], "outcome": "The top is a saddle that was converged on DFT's forces, with a negative curvature along its mode. DFT relaxations from its two sides gave the structures before and after it. Those could stop at 0.05 eV/Å, so either may be a shelf and no true minimum.", "top_above_the_reactants_eV": {"rev-vdW-DF2": 0.15, "r²SCAN+rVV10": 0.12, "optB88-vdW": 0.08, "RPBE": 0.1, "range": "0.07 eV, 62% of their mean size (0.07 eV without RPBE)"}, "rates": {"about": "By transition-state theory, at kT/h over the highest in free energy of the top and the two sides, with no tunnelling, diffusion or count of equivalent paths. Where two fragments meet, a constant is per site, and is to be multiplied by both coverages. The adsorbate's atoms vibrate harmonically on a rigid slab, with imaginary modes and those under 50 cm⁻¹ raised to that, which understates the entropy of what is loosely bound.", "°C": [200, 300, 400], "forward": {"rev-vdW-DF2_zero_point_change_to_the_top_eV": 0.0, "rev-vdW-DF2_prefactor_over_the_top_at_300_°C_per_s": "2.1e+12", "log10_rate_constant_per_s": {"rev-vdW-DF2": [10.7, 11.0, 11.2], "r²SCAN+rVV10": [11.0, 11.3, 11.4], "optB88-vdW": [11.5, 11.7, 11.8], "RPBE": [11.3, 11.5, 11.6], "range": [0.8, 0.7, 0.6], "range_without_RPBE": [0.8, 0.7, 0.6]}}, "backward": {"rev-vdW-DF2_zero_point_change_to_the_top_eV": 0.0, "rev-vdW-DF2_prefactor_over_the_top_at_300_°C_per_s": "7.4e+11", "log10_rate_constant_per_s": {"rev-vdW-DF2": [4.3, 5.6, 6.6], "r²SCAN+rVV10": [3.8, 5.2, 6.2], "optB88-vdW": [5.1, 6.3, 7.1], "RPBE": [3.0, 4.5, 5.6], "range": [2.1, 1.8, 1.5], "range_without_RPBE": [1.3, 1.1, 0.9]}}}, "in_rev-vdW-DF2": {"apart": {"SiBrI2*": "Si to 1 Si and 1 Ti; I to 1 Si and 2 Ti; I to 1 Si and 1 Ti", "SiBrI*": "Si to 1 Si and 1 Ti; I to 1 Si and 1 Ti", "I*": "I to 1 Si and 1 Ti"}, "along_the_path": {"before": {"eV_against_the_top_on_the_structures_mesh": -0.15, "parting_Si2–I3_Å": 2.84, "bonded": "Si to 1 Si and 1 Ti; I to 1 Si and 1 Ti; I to 1 Si and 2 Ti"}, "top": {"eV_against_the_top_on_the_structures_mesh": 0.0, "parting_Si2–I3_Å": 3.65, "bonded": "Si to 1 Si and 1 Ti; I to 1 Si and 1 Ti; I to 1 Ti"}, "after": {"eV_against_the_top_on_the_structures_mesh": -0.71, "parting_Si2–I3_Å": 3.6, "bonded": "Si to 1 Si and 1 Ti; I to 1 Si and 1 Ti (×2)"}}, "at_the_top": {"bonds_to_the_slab_Å": {"Si2–Si(s)": [2.34], "Si2–Ti(s)": [2.55], "I3–Si(s)": [2.54], "I3–Ti(s)": [2.93], "I4–Ti(s)": [2.84]}, "own_bonds_Å": {"Br1–Si2": 2.26, "Si2–I4": 2.72}, "bader_charge_e": -0.8, "bader_charges_e": {"Br1": -0.62, "Si2": 0.61, "I3": -0.42, "I4": -0.36}, "work_function_eV": {"clean": 4.95, "with_it": 4.73}, "d_band_centre_of_the_bonded_atoms_when_clean_eV": 1.01, "largest_move_of_a_slab_atom_Å": 1.16, "wavenumbers_cm-1": "19i 31 42 58 66 74 97 123 129 174 257 432", "structure_Å": "Br1 0.00 0.00 3.44; Si2 0.01 0.55 1.25; I3 2.60 -2.01 1.60; I4 -1.21 2.95 1.60; Ti(s) 0.80 1.39 -1.03; Si(s) -1.22 -0.78 -0.23; Ti(s) 3.39 -0.92 -1.01; Si(s) 1.60 -2.97 -0.53; Ti(s) -2.03 3.68 -1.02"}}, "notes": ["Past the top further bonds part, to give SiBr* + 2 I*, so the path doesn't end at the equation's products, and any backward rate follows only from detailed balance."], "doubts": ["Some of these results are doubtful; see the notes after them."], "notes_on_the_results": {"doubts": ["SiBrI2* moves an atom of the slab by 1.19 Å, so it doesn't simply lie on the face as that was cut.", "The top moves an atom of the slab by 1.16 Å, so it doesn't simply lie on the face as that was cut."]}, "run_times": ["a search for a fragment's poses with the learned potential PET-MAD (94 atoms): 722 s on 16 vCPUs (Intel Xeon).", "a search for a step's saddles with the learned potential PET-MAD (94 atoms): 1,104 s on 16 vCPUs (AMD EPYC).", "rev-vdW-DF2 search for a saddle and its ends in our DFT code, with the learned potential PET-MAD choosing the steps (94 atoms): 621 s on 16 vCPUs (AMD EPYC).", "rev-vdW-DF2 relaxation of a slab in our DFT code (90 atoms): 52 s on 16 vCPUs (Intel Xeon).", "rev-vdW-DF2 single point on a slab in our DFT code, with a search for lower electronic states, 3 runs (90 to 94 atoms): 31 to 401 s each on 16 vCPUs (AMD EPYC, Intel Xeon).", "r²SCAN+rVV10 single point on a slab in our DFT code, with a search for lower electronic states, 2 runs (90 to 94 atoms): 119 to 150 s each on 16 vCPUs (AMD EPYC).", "optB88-vdW single point on a slab in our DFT code, with a search for lower electronic states, 2 runs (90 to 94 atoms): 33 to 72 s each on 16 vCPUs (AMD EPYC, Intel Xeon).", "RPBE single point on a slab in our DFT code, with a search for lower electronic states, 2 runs (90 to 94 atoms): 39 to 44 s each on 16 vCPUs (AMD EPYC).", "searches for saddles and their ends with a learned potential, and not DFT (94 atoms): 19 s on one shared H100.", "rev-vdW-DF2 force constants of an adsorbate by finite differences in our DFT code (94 atoms): 312 s on 16 vCPUs (AMD EPYC)."]}